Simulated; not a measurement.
{"subject": "A step of wet etching: the Si–Si bond of Si(OSiH₃)₃–SiH₃, attacked in water by HF₂⁻, with 3 further water molecules", "context": "The cluster is a free molecule that stands for one site of silicon under its native oxide, with no lattice to hold it. The etchant is met in buffered and dilute HF. Clusters and etchants are crossed systematically, so this needn't be a workable etch, and one step's rate isn't a film's etch rate.", "cluster_smiles": "[SiH3]O[Si:1](O[SiH3])(O[SiH3])[SiH3:2]", "etchant_smiles": "[F-:3].F", "numbered_atoms": "1 is the centre, 2 leaves it, and 3 or an atom like it attacks. Protons on N, O, S and halogens are free to move, so the names are of the starting forms.", "total_charge": -1, "method": {"search": "A learned potential (OrbMol-v2), with a correction for the solvent that we fitted to DFT, searched at random for the complexes, intermediates and saddles, with protons passing directly or by way of the other molecules. It kept only paths on which the named etchant breaks the named bond, though a water may bind the centre too, and which leave the cluster's other bonds whole. So an attack by another of the molecules, on another bond or on a capping group may be faster. Most of that search ran on a quicker network that we taught to copy the potential, which then refined the lowest. All structures are closed shells, so no path by way of radicals, or of the solid's own electrons and holes, was searched.", "structures_and_vibrations": "B3LYP-D4 in PySCF, in a C-PCM continuum of water with SMD's radii (but at least 2 Å for metals), then converged the lowest candidates, followed each saddle downhill to both its ends by relaxations in short steps, and gave the vibrations, by differences of its forces. Its basis is def2-SVP on H to F, and def2-TZVP on heavier atoms without the main groups' f functions, with diffuse functions on N, chalcogens and halogens. Every structure, vibration and energy here is from DFT or beyond. ", "energies": "Final energies are single points by PySCF, in the def2-TZVPD basis with density fitting, in SMD's continuum of water at 25 °C, with SMD18's radii for Br and I and at least 2 Å for each metal. Elements past Kr have def2's scalar-relativistic core potentials, and there is no other relativity, no spin–orbit coupling and no counterpoise correction. The second continuum is C-PCM, with 1.2 times the van der Waals radii (1.32 Å for H, and at least 2.4 Å for metals) and no surface tensions. The values in a vacuum are on the same structures. There most ions with two or more negative charges don't bind their last electrons, which only the basis holds in. CCSD(T) is a composite estimate of its basis limit in a vacuum, with ωB97M-V's solvation energy added: Hartree–Fock in quadruple zeta, MP2's correlation extrapolated from triple and quadruple zeta (both by PySCF), and Psi4's DLPNO-CCSD(T) less its local MP2 in triple zeta, with its normal cut-offs, but for a tight one on pairs and looser ones on triples. The bases are jun-cc-pV(n+d)Z for H, B to F and Al to Cl, cc-pwCVnZ for the d block, and aug-cc-pwCVnZ less its highest diffuse shell for the heavier p block, with core potentials from Cu on. The d block's outer cores and the heavier p block's d shells are correlated, and other cores are frozen. On 14 small reactions of ours, the local approximation was 0.014 eV (0.6% of their mean size) from canonical CCSD(T) on average, and at most 0.04 eV (3%), and bound every complex a little too weakly.", "charges_and_bond_orders": "Charges, Wiberg's bond orders (both in intrinsic atomic orbitals) and frontier levels are ωB97M-V's in SMD. Atoms are numbered by their lines in that point's own structure, and angles are in degrees.", "free_energies": "A free energy adds to each method's energy the zero-point and thermal terms of a rigid rotor and harmonic oscillator, with Grimme's free-rotor entropy for soft modes, at 1 mol/L. Each state is the lowest arrangement that was found for it, with no symmetry number or entropy of conformers, so values are for one bond. Changes of conformer and of hydrogen bonds, the moves of protons away from an intermediate's centre or within the reactants' and products' complexes, and a metal's uptake of water are all taken to be fast.", "barriers_and_rates": "The barrier is the largest rise in free energy along the path, from the separate reactants, their complex, or any intermediate that is reached before that rise's top. B3LYP-D4, with estimated thermal terms, judges which minima off the path are so reached. But where such a minimum seemed deep enough to raise the barrier, and its way in lay within about 30 kJ/mol of that top, ωB97M-V at 25 °C settles it for all methods. Every method's barrier is along the path that is lowest by ωB97M-V, which needn't be its own lowest. Rates are Eyring's, with no tunnelling or recrossing. The continuum is that of pure water at 25 °C at every temperature, which is a rough stand-in for a hot or concentrated bath, and its own entropy is counted in the energy. Bringing molecules together costs a gas's entropy here, so a barrier from the separate reactants probably grows too fast with temperature, by roughly 15 kJ/mol in 100 K, and these rates give no reliable activation energy."}, "known_errors": "These calculations missed their check against measurements, in every method. On 31 measured rates of molecules in water, ωB97M-V's barriers are 13 kJ/mol (17%) off on average, which is over a hundredfold in rate. It orders 49 of 53 clearly different pairs of molecules' rates rightly, but its differences are about as far off as the measured ones are large. Against 19 etch rates of Si, Ge and their compounds, each taken as one site's barrier, it's 27 kJ/mol (30%) off, and orders only 16 of 21 clear pairs rightly, so it doesn't predict selectivities. Its 22 activation energies are 30 kJ/mol (51%) too low on average. No molecule tested an oxidation, fluoride's attack on Si, or any bond of Si or Ge but Si–O, and nothing tested HfO₂, ZrO₂, a low-k film or any III–V compound but AlN. For Si–Si and Si–H bonds, ωB97M-V's barriers are 4 kJ/mol (5%) off on average against five etch rates of silicon, in baths with no oxidant. In our own tests, three new searches in place of the one, with an earlier and less thorough way of following them up, moved 102 barriers by 4 kJ/mol (6%) on average, 13 of them by over 10, and by at most 26. Converging and vibrating the structures again in a triple-zeta basis on every atom moved 21 smaller cases' barriers by 1.2 kJ/mol (1.4%) on average, and by at most 4. The forces leave out the grid's response. Adding it, on a finer grid, moved 34 structures' free energies by 0.3 kJ/mol on average (0.4% of a typical barrier), and by at most 3.", "separate_reactants": {"about": "The zero of every level is the cluster alone at 1 mol/L, and the etchant together with its waters at 1 mol/L, each in the continuum. The etchant's waters are arranged as in a further search, for forms with fewer hydrogen bonds, whose softer vibrations lower the free energy. ", "cluster": {"centre": "Si3", "centre's_charge": 1.52, "centre's_neighbours": [{"atoms": "Si3–Si4", "group": "SiH₃, which leaves", "length_ang": 2.328, "bond_order": 0.92, "charge": 0.35}, {"atoms": "Si3–O2", "group": "O(Si)", "length_ang": 1.635, "bond_order": 0.73, "charge": -1.01, "hydrogen_bonds_accepted": 0, "angle_from_the_leaving_atom": 110}, {"atoms": "Si3–O5", "group": "O(Si)", "length_ang": 1.635, "bond_order": 0.73, "charge": -1.01, "hydrogen_bonds_accepted": 0, "angle_from_the_leaving_atom": 110}, {"atoms": "Si3–O7", "group": "O(Si)", "length_ang": 1.635, "bond_order": 0.73, "charge": -1.01, "hydrogen_bonds_accepted": 0, "angle_from_the_leaving_atom": 110}], "highest_filled_eV": -10.285, "lowest_empty_eV": 0.799, "imaginary_modes_counted_as_real_per_cm": ["11i"]}, "etchant_with_its_waters": {"molecules": "HF₂⁻ + 3 H₂O", "highest_filled_eV": -11.33, "imaginary_modes_counted_as_real_per_cm": ["52i"]}}, "mechanism": "associative: the centre takes a new group, and the bond breaks afterwards", "lowest_path_found": [{"point": "the reactants' complex", "molecules": "Si₅H₁₂O₃ + HF₂⁻ + 3 H₂O", "free_energy_at_25_C_kJ_per_mol": {"ωB97M-V": 45.6, "PBE0-D3(BJ)": 42.5, "r²SCAN-D4": 38.7, "LC-ωPBE-D3(BJ)": 47.4, "ωB97M-V in C-PCM": 45.7}, "energy_without_thermal_terms_by_ωB97M-V_kJ_per_mol": -28.6, "centre": "Si3", "centre's_charge": 1.51, "centre's_neighbours": [{"atoms": "Si3–Si8", "group": "SiH₃, which leaves", "length_ang": 2.331, "bond_order": 0.91, "charge": 0.34}, {"atoms": "Si3–O2", "group": "O(Si)", "length_ang": 1.642, "bond_order": 0.72, "charge": -1.0, "hydrogen_bonds_accepted": 1, "angle_from_the_leaving_atom": 111}, {"atoms": "Si3–O4", "group": "O(Si)", "length_ang": 1.63, "bond_order": 0.74, "charge": -1.0, "hydrogen_bonds_accepted": 0, "angle_from_the_leaving_atom": 110}, {"atoms": "Si3–O6", "group": "O(Si)", "length_ang": 1.642, "bond_order": 0.71, "charge": -1.0, "hydrogen_bonds_accepted": 1, "angle_from_the_leaving_atom": 112}]}, {"point": "saddle 1", "what": "Between the two ends of its descents, Si3–F9 forms.", "unstable_mode_per_cm": "80i", "that_mode_mostly_changes": ["Si3–F9"], "free_energy_at_25_C_kJ_per_mol": {"ωB97M-V": 56.0, "PBE0-D3(BJ)": 62.2, "r²SCAN-D4": 50.4, "LC-ωPBE-D3(BJ)": 65.2, "ωB97M-V in C-PCM": 51.7}, "energy_without_thermal_terms_by_ωB97M-V_kJ_per_mol": -29.1, "centre": "Si3", "centre's_charge": 1.5, "centre's_neighbours": [{"atoms": "Si3–Si8", "group": "SiH₃, which leaves", "length_ang": 2.325, "bond_order": 0.9, "charge": 0.33}, {"atoms": "Si3–O2", "group": "O(Si)", "length_ang": 1.655, "bond_order": 0.7, "charge": -1.01, "hydrogen_bonds_accepted": 0, "angle_from_the_leaving_atom": 118}, {"atoms": "Si3–O4", "group": "O(Si)", "length_ang": 1.695, "bond_order": 0.62, "charge": -1.03, "hydrogen_bonds_accepted": 0, "angle_from_the_leaving_atom": 101}, {"atoms": "Si3–O6", "group": "O(Si)", "length_ang": 1.653, "bond_order": 0.71, "charge": -1.0, "hydrogen_bonds_accepted": 0, "angle_from_the_leaving_atom": 120}, {"atoms": "Si3–F9", "group": "F", "length_ang": 2.194, "bond_order": 0.2, "charge": -0.64, "hydrogen_bonds_accepted": 2, "angle_from_the_leaving_atom": 76}]}, {"point": "intermediate 1", "what": "an adduct", "molecules": "Si₅H₁₂O₃F⁻ + HF + 3 H₂O", "free_energy_at_25_C_kJ_per_mol": {"ωB97M-V": 45.2, "PBE0-D3(BJ)": 49.9, "r²SCAN-D4": 39.5, "LC-ωPBE-D3(BJ)": 53.5, "ωB97M-V in C-PCM": 38.0}, "energy_without_thermal_terms_by_ωB97M-V_kJ_per_mol": -40.7, "centre": "Si3", "centre's_charge": 1.53, "centre's_neighbours": [{"atoms": "Si3–Si8", "group": "SiH₃, which leaves", "length_ang": 2.348, "bond_order": 0.87, "charge": 0.29}, {"atoms": "Si3–O2", "group": "O(Si)", "length_ang": 1.676, "bond_order": 0.68, "charge": -1.0, "hydrogen_bonds_accepted": 0, "angle_from_the_leaving_atom": 123}, {"atoms": "Si3–O4", "group": "O(Si)", "length_ang": 1.762, "bond_order": 0.53, "charge": -1.01, "hydrogen_bonds_accepted": 1, "angle_from_the_leaving_atom": 94}, {"atoms": "Si3–O6", "group": "O(Si)", "length_ang": 1.691, "bond_order": 0.65, "charge": -0.99, "hydrogen_bonds_accepted": 1, "angle_from_the_leaving_atom": 121}, {"atoms": "Si3–F9", "group": "F", "length_ang": 1.802, "bond_order": 0.41, "charge": -0.64, "hydrogen_bonds_accepted": 0, "angle_from_the_leaving_atom": 85}], "imaginary_modes_counted_as_real_per_cm": ["8i"]}, {"point": "saddle 2", "what": "Between the two ends of its descents, Si3–Si8 breaks.", "unstable_mode_per_cm": "136i", "that_mode_mostly_changes": ["Si3–Si8"], "free_energy_at_25_C_kJ_per_mol": {"ωB97M-V": 85.7, "PBE0-D3(BJ)": 89.3, "r²SCAN-D4": 83.0, "LC-ωPBE-D3(BJ)": 106.3, "ωB97M-V in C-PCM": 86.3}, "energy_without_thermal_terms_by_ωB97M-V_kJ_per_mol": -4.8, "centre": "Si3", "centre's_charge": 1.87, "centre's_neighbours": [{"atoms": "Si3–Si8", "group": "SiH₃, which leaves", "length_ang": 3.015, "bond_order": 0.28, "charge": -0.16}, {"atoms": "Si3–O2", "group": "O(Si)", "length_ang": 1.643, "bond_order": 0.69, "charge": -1.0, "hydrogen_bonds_accepted": 1, "angle_from_the_leaving_atom": 78}, {"atoms": "Si3–O4", "group": "O(Si)", "length_ang": 1.639, "bond_order": 0.72, "charge": -1.0, "hydrogen_bonds_accepted": 1, "angle_from_the_leaving_atom": 84}, {"atoms": "Si3–O6", "group": "O(Si)", "length_ang": 1.628, "bond_order": 0.74, "charge": -1.01, "hydrogen_bonds_accepted": 0, "angle_from_the_leaving_atom": 88}, {"atoms": "Si3–F9", "group": "F", "length_ang": 1.652, "bond_order": 0.56, "charge": -0.62, "hydrogen_bonds_accepted": 0, "angle_from_the_leaving_atom": 173}]}, {"point": "intermediate 2", "what": "an intermediate with the bond broken and a new group on the centre", "molecules": "Si₄H₉O₃F + SiH₃⁻ + HF + 3 H₂O", "free_energy_at_25_C_kJ_per_mol": {"ωB97M-V": 60.1, "PBE0-D3(BJ)": 66.5, "r²SCAN-D4": 55.3, "LC-ωPBE-D3(BJ)": 82.7, "ωB97M-V in C-PCM": 59.1}, "energy_without_thermal_terms_by_ωB97M-V_kJ_per_mol": -17.8, "centre": "Si3", "centre's_charge": 2.0, "centre's_neighbours": [{"atoms": "Si3–Si8", "group": "SiH₃, which leaves", "length_ang": 4.084, "bond_order": 0, "charge": -0.27}, {"atoms": "Si3–O2", "group": "O(Si)", "length_ang": 1.617, "bond_order": 0.73, "charge": -1.0, "hydrogen_bonds_accepted": 1, "angle_from_the_leaving_atom": 69}, {"atoms": "Si3–O4", "group": "O(Si)", "length_ang": 1.605, "bond_order": 0.76, "charge": -1.01, "hydrogen_bonds_accepted": 0, "angle_from_the_leaving_atom": 67}, {"atoms": "Si3–O6", "group": "O(Si)", "length_ang": 1.605, "bond_order": 0.76, "charge": -1.01, "hydrogen_bonds_accepted": 0, "angle_from_the_leaving_atom": 86}, {"atoms": "Si3–F9", "group": "F", "length_ang": 1.608, "bond_order": 0.63, "charge": -0.58, "hydrogen_bonds_accepted": 0, "angle_from_the_leaving_atom": 167}]}, {"point": "saddle 3", "what": "Between the two ends of its descents, H26 moves from F10 to O13 and H32 moves from O13 to Si8.", "unstable_mode_per_cm": "474i", "that_mode_mostly_changes": ["Si8–H32", "O13–H32"], "free_energy_at_25_C_kJ_per_mol": {"ωB97M-V": 65.9, "PBE0-D3(BJ)": 68.5, "r²SCAN-D4": 53.6, "LC-ωPBE-D3(BJ)": 83.4, "ωB97M-V in C-PCM": 64.9}, "energy_without_thermal_terms_by_ωB97M-V_kJ_per_mol": -7.9, "centre": "Si3", "centre's_charge": 2.0, "centre's_neighbours": [{"atoms": "Si3–Si8", "group": "SiH₃, which leaves", "length_ang": 4.07, "bond_order": 0, "charge": -0.14}, {"atoms": "Si3–O2", "group": "O(Si)", "length_ang": 1.617, "bond_order": 0.73, "charge": -1.0, "hydrogen_bonds_accepted": 1, "angle_from_the_leaving_atom": 69}, {"atoms": "Si3–O4", "group": "O(Si)", "length_ang": 1.605, "bond_order": 0.76, "charge": -1.01, "hydrogen_bonds_accepted": 0, "angle_from_the_leaving_atom": 66}, {"atoms": "Si3–O6", "group": "O(Si)", "length_ang": 1.605, "bond_order": 0.76, "charge": -1.01, "hydrogen_bonds_accepted": 0, "angle_from_the_leaving_atom": 86}, {"atoms": "Si3–F9", "group": "F", "length_ang": 1.607, "bond_order": 0.63, "charge": -0.58, "hydrogen_bonds_accepted": 0, "angle_from_the_leaving_atom": 168}], "other_changing_bonds": [{"atoms": "Si8–H32", "length_ang": 1.999, "bond_order": 0.4}, {"atoms": "F10–H26", "length_ang": 1.301, "bond_order": 0.28}, {"atoms": "O13–H26", "length_ang": 1.09, "bond_order": 0.56}, {"atoms": "O13–H32", "length_ang": 1.123, "bond_order": 0.52}]}, {"point": "the products' complex", "molecules": "Si₄H₉O₃F₂⁻ + SiH₄ + 3 H₂O", "free_energy_at_25_C_kJ_per_mol": {"ωB97M-V": -104.5, "PBE0-D3(BJ)": -70.5, "r²SCAN-D4": -98.0, "LC-ωPBE-D3(BJ)": -79.7, "ωB97M-V in C-PCM": -103.1}, "energy_without_thermal_terms_by_ωB97M-V_kJ_per_mol": -188.8, "centre": "Si3", "centre's_charge": 1.93, "centre's_neighbours": [{"atoms": "Si3–Si8", "group": "SiH₄, which leaves", "length_ang": 4.163, "bond_order": 0, "charge": 0.57}, {"atoms": "Si3–O2", "group": "O(Si)", "length_ang": 1.676, "bond_order": 0.66, "charge": -0.99, "hydrogen_bonds_accepted": 1}, {"atoms": "Si3–O4", "group": "O(Si)", "length_ang": 1.675, "bond_order": 0.66, "charge": -1.0, "hydrogen_bonds_accepted": 1}, {"atoms": "Si3–O6", "group": "O(Si)", "length_ang": 1.66, "bond_order": 0.69, "charge": -1.01, "hydrogen_bonds_accepted": 0}, {"atoms": "Si3–F9", "group": "F", "length_ang": 1.765, "bond_order": 0.43, "charge": -0.62, "hydrogen_bonds_accepted": 0}, {"atoms": "Si3–F10", "group": "F", "length_ang": 1.688, "bond_order": 0.51, "charge": -0.64, "hydrogen_bonds_accepted": 0}]}], "barrier": {"at_25_C_kJ_per_mol": {"ωB97M-V": 85.7, "PBE0-D3(BJ)": 89.3, "r²SCAN-D4": 83.0, "LC-ωPBE-D3(BJ)": 106.3, "ωB97M-V in C-PCM": 86.3}, "range_over_the_methods_kJ_per_mol": 23.3, "that_range_as_percent_of_ωB97M-V's_barrier": 27, "by_ωB97M-V_it_runs": "from the separate reactants to saddle 2", "its_parts_by_ωB97M-V_kJ_per_mol": {"energy_in_a_vacuum": -79.2, "the_continuum": 74.3, "zero_point_energy": 16.1, "thermal_enthalpy": -9.7, "minus_T_times_entropy": 84.1}, "the_same_rise_by_the_structures'_B3LYP-D4_kJ_per_mol": 115.7}, "rates": [{"celsius": 25, "barrier_by_ωB97M-V_kJ_per_mol": 85.7, "log10_of_the_rate_per_second_with_1_mol_per_L_of_etchant": {"ωB97M-V": -2.2, "PBE0-D3(BJ)": -2.9, "r²SCAN-D4": -1.8, "LC-ωPBE-D3(BJ)": -5.8, "ωB97M-V in C-PCM": -2.3}, "log10_of_the_dilute_rate_constant_from_the_separate_reactants_by_ωB97M-V_L_per_mol_s": -2.2}, {"celsius": 80, "barrier_by_ωB97M-V_kJ_per_mol": 99.3, "log10_of_the_rate_per_second_with_1_mol_per_L_of_etchant": {"ωB97M-V": -1.8, "PBE0-D3(BJ)": -2.4, "r²SCAN-D4": -1.4, "LC-ωPBE-D3(BJ)": -4.9, "ωB97M-V in C-PCM": -1.9}}], "net_reaction": {"about": "That bond's reaction with the neutral reagent, between separate molecules in the continuum with no explicit water, each at 1 mol/L but for water, which is pure. Against eight measured equilibria, ωB97M-V's net reactions are 28 kJ/mol (109%) too favourable for the four in which HF replaces a borate's OH, and 6 (47%) off on average for the rest. Against the NBS tables (Wagman et al., J. Phys. Chem. Ref. Data 11, Suppl. 2, 1982), ωB97M-V in SMD hydrates a lone HF 14 kJ/mol (43%) too weakly, and a water 4 kJ/mol (16%) too strongly, which by itself makes the side with HF too high.", "smiles": "F + [SiH3]O[Si]([SiH3])(O[SiH3])O[SiH3] >> F[Si](O[SiH3])(O[SiH3])O[SiH3] + [SiH4]", "free_energy_at_25_C_kJ_per_mol": {"ωB97M-V": -157.4, "PBE0-D3(BJ)": -135.5, "r²SCAN-D4": -155.5, "LC-ωPBE-D3(BJ)": -140.6, "CCSD(T)": -154.7, "ωB97M-V in C-PCM": -160.0}, "energy_without_thermal_terms_by_ωB97M-V_kJ_per_mol": -151.4}, "other_saddles_or_held_points": {"about": "These are the structures' own B3LYP-D4 energies, with no thermal terms, above the reactants' complex. None is on the paths above.", "list": [{"between": ["the products' complex", "an intermediate with the bond broken and a new group on the centre"], "is_a_saddle": true, "energy_kJ_per_mol": 58.0, "changing_bonds_ang": ["Si–H 2.14", "O–H 1.06", "O–H 1.21", "O–H 1.22"]}, {"between": ["intermediate 1", "an adduct"], "is_a_saddle": true, "energy_kJ_per_mol": 64.1, "changing_bonds_ang": ["Si–F 2.10", "F–H 1.22", "O–H 1.14"]}, {"between": ["intermediate 1", "an adduct"], "is_a_saddle": true, "energy_kJ_per_mol": 64.8, "changing_bonds_ang": ["Si–F 2.10", "F–H 1.22", "O–H 1.14", "O–H 1.03", "O–H 1.54"]}, {"between": ["an intermediate with the bond broken and a new group on the centre", "an adduct"], "is_a_saddle": true, "energy_kJ_per_mol": 95.3, "changing_bonds_ang": ["Si–Si 3.06", "O–H 1.45", "O–H 1.05"]}]}, "starts_in_the_search": 8318, "doubts": ["Some of these results are doubtful; see the notes after them."], "series": ["Si–SiH₃, with SiH₃ or OSiH₃ on the centre, in which what changes is the number of OSiH₃ groups on the centre", "Si(OSiH₃)₃–SiH₃ with each etchant"], "structures_ang": {"the separate cluster": ["Si -0.172 -2.527 1.183", "O -0.719 -0.987 0.946", "Si -0.663 0.333 -0.017", "Si -2.732 1.400 -0.045", "O -0.246 -0.140 -1.525", "Si 0.985 -0.308 -2.612", "O 0.492 1.341 0.549", "Si 1.853 1.470 1.474", "H -1.317 -3.462 1.093", "H 0.439 -2.609 2.529", "H 0.837 -2.865 0.150", "H -2.665 2.615 -0.897", "H -3.118 1.797 1.334", "H -3.767 0.484 -0.592", "H 2.266 0.104 -1.988", "H 0.702 0.543 -3.791", "H 1.062 -1.728 -3.026", "H 2.901 2.148 0.678", "H 2.318 0.120 1.874", "H 1.544 2.272 2.681"], "the reactants' complex": ["Si -0.360 -1.899 -1.799", "O -0.522 -1.000 -0.405", "Si -1.187 0.437 0.028", "O -2.295 0.846 -1.095", "Si -2.738 1.768 -2.390", "O 0.025 1.545 -0.002", "Si 0.335 3.162 0.217", "Si -2.195 0.298 2.126", "F 2.701 -3.630 0.565", "F 3.179 -2.043 -1.005", "O 0.652 -2.478 1.849", "O 2.721 0.416 -0.082", "O 2.089 -0.169 2.609", "H -1.696 -2.090 -2.410", "H 0.218 -3.201 -1.412", "H 0.523 -1.188 -2.751", "H -2.583 0.969 -3.627", "H -1.873 2.971 -2.456", "H -4.152 2.167 -2.216", "H 1.220 3.315 1.392", "H 1.005 3.673 -0.999", "H -0.942 3.879 0.441", "H -1.224 -0.161 3.148", "H -3.339 -0.648 2.069", "H -2.696 1.647 2.499", "H 2.945 -2.843 -0.227", "H 0.187 -2.039 1.115", "H 1.392 -2.959 1.408", "H 2.865 -0.485 -0.458", "H 1.794 0.635 -0.281", "H 2.384 0.090 1.707", "H 1.566 -0.984 2.444"], "saddle 1": ["Si 3.367 0.542 0.734", "O 1.788 0.140 0.500", "Si 0.946 -0.577 -0.731", "O 2.218 -0.871 -1.810", "Si 3.004 -2.191 -2.383", "O 0.528 -2.144 -0.415", "Si -0.554 -2.914 0.562", "Si -0.446 0.770 -2.018", "F -0.764 -0.173 0.583", "F -4.357 3.380 3.164", "O -2.994 2.718 1.278", "O -3.364 0.144 0.481", "O -0.437 2.058 1.924", "H 3.819 1.533 -0.275", "H 3.470 1.142 2.085", "H 4.243 -0.653 0.664", "H 4.111 -1.720 -3.252", "H 2.098 -3.051 -3.187", "H 3.578 -3.009 -1.283", "H -0.372 -2.577 1.993", "H -0.266 -4.363 0.397", "H -1.956 -2.682 0.146", "H -1.755 0.100 -2.250", "H -0.709 2.074 -1.355", "H 0.127 1.071 -3.363", "H -2.042 2.604 1.539", "H -3.248 1.816 0.946", "H -3.779 3.089 2.378", "H -3.651 0.022 -0.436", "H -2.389 -0.050 0.474", "H -0.472 1.200 1.422", "H 0.260 2.572 1.490"], "intermediate 1": ["Si -2.987 -2.520 0.335", "O -1.670 -1.736 -0.261", "Si -0.221 -1.220 0.404", "O 0.278 -0.489 -1.119", "Si -0.441 -0.477 -2.592", "O -0.268 0.288 1.168", "Si -0.391 0.666 2.775", "Si 1.674 -2.596 0.566", "F -0.693 -1.974 1.971", "F 2.226 4.883 0.544", "O 2.585 0.883 -0.847", "O 1.387 3.301 -1.081", "O -1.080 2.475 -0.316", "H -2.653 -3.886 0.808", "H -3.631 -1.763 1.436", "H -3.955 -2.635 -0.785", "H 0.484 0.222 -3.523", "H -1.732 0.261 -2.589", "H -0.679 -1.845 -3.119", "H -1.726 0.342 3.330", "H -0.196 2.135 2.856", "H 0.665 0.003 3.575", "H 1.272 -4.028 0.696", "H 2.462 -2.275 1.791", "H 2.620 -2.521 -0.584", "H 1.871 4.208 -0.133", "H 3.183 0.629 -1.566", "H 1.770 0.332 -0.979", "H 0.455 3.044 -0.853", "H 1.896 2.449 -1.030", "H -0.820 1.641 0.141", "H -1.687 2.203 -1.021"], "saddle 2": ["Si -2.737 -1.532 0.410", "O -1.127 -1.166 0.572", "Si -0.154 -0.117 1.380", "O 1.285 0.289 0.708", "Si 1.957 1.675 0.081", "O -0.838 0.878 2.472", "Si -1.655 2.314 2.559", "Si -1.317 1.620 -0.792", "F 0.466 -1.213 2.449", "F 3.190 -0.650 -2.406", "O 2.978 -1.987 0.088", "O 0.566 -2.978 -0.929", "O 0.833 -1.030 -2.769", "H -3.560 -0.556 1.157", "H -3.085 -1.521 -1.027", "H -2.951 -2.892 0.960", "H 1.595 1.883 -1.335", "H 3.420 1.467 0.186", "H 1.570 2.854 0.888", "H -1.920 2.514 4.005", "H -2.947 2.260 1.839", "H -0.839 3.441 2.058", "H -2.811 1.379 -0.924", "H -1.263 3.074 -1.226", "H -0.890 0.978 -2.108", "H 2.186 -0.766 -2.573", "H 3.257 -1.596 -0.763", "H 2.498 -1.254 0.520", "H 1.449 -2.788 -0.531", "H -0.059 -2.526 -0.332", "H 0.637 -1.771 -2.129", "H 0.269 -0.282 -2.489"], "intermediate 2": ["Si -2.643 -1.578 0.262", "O -1.037 -1.402 0.680", "Si -0.049 -0.515 1.603", "O 1.097 0.197 0.733", "Si 2.088 1.511 0.534", "O -0.849 0.505 2.548", "Si -1.586 1.948 2.881", "Si -1.505 1.674 -1.523", "F 0.684 -1.562 2.577", "F 2.825 0.023 -2.438", "O 3.197 -2.130 -0.810", "O 0.560 -2.778 -1.356", "O 0.559 -0.503 -2.865", "H -3.475 -0.706 1.119", "H -2.803 -1.233 -1.165", "H -2.991 -2.999 0.484", "H 1.683 2.250 -0.677", "H 3.482 1.030 0.424", "H 1.953 2.383 1.725", "H -3.013 1.873 2.499", "H -0.907 3.039 2.150", "H -1.466 2.165 4.341", "H -2.958 1.857 -1.962", "H -1.812 1.388 -0.055", "H -1.179 3.156 -1.344", "H 1.778 -0.178 -2.640", "H 3.172 -1.306 -1.345", "H 3.308 -1.830 0.105", "H 1.500 -2.639 -1.086", "H 0.039 -2.485 -0.588", "H 0.432 -1.344 -2.349", "H -0.084 0.187 -2.462"], "saddle 3": ["Si -2.632 -1.613 0.274", "O -1.035 -1.422 0.713", "Si -0.063 -0.524 1.642", "O 1.101 0.168 0.779", "Si 2.120 1.465 0.604", "O -0.881 0.519 2.547", "Si -1.579 1.989 2.842", "Si -1.443 1.607 -1.539", "F 0.644 -1.554 2.653", "F 2.785 0.065 -2.368", "O 3.189 -2.067 -0.932", "O 0.561 -2.747 -1.355", "O 0.501 -0.476 -2.814", "H -3.479 -0.722 1.095", "H -2.767 -1.298 -1.163", "H -2.983 -3.029 0.520", "H 1.705 2.261 -0.567", "H 3.501 0.963 0.457", "H 2.021 2.296 1.830", "H -3.003 1.944 2.448", "H -0.864 3.042 2.087", "H -1.463 2.241 4.296", "H -2.849 1.773 -2.095", "H -1.811 1.374 -0.085", "H -1.053 3.072 -1.440", "H 1.533 -0.183 -2.622", "H 3.107 -1.213 -1.441", "H 3.364 -1.803 -0.017", "H 1.512 -2.594 -1.119", "H 0.064 -2.477 -0.563", "H 0.392 -1.334 -2.311", "H -0.194 0.276 -2.354"], "the products' complex": ["Si -0.412 0.257 2.535", "O -0.204 0.463 0.904", "Si 0.263 -0.619 -0.288", "O -0.889 -1.604 -1.001", "Si -1.404 -3.134 -0.631", "O 1.861 -0.772 -0.711", "Si 3.104 -1.697 -0.154", "Si 2.525 2.591 1.093", "F 0.488 -1.846 0.962", "F 0.017 0.554 -1.476", "O -2.478 -0.339 -2.919", "O -3.468 1.915 -1.546", "O -1.346 2.854 0.048", "H 0.864 -0.060 3.215", "H -0.916 1.554 3.046", "H -1.418 -0.790 2.827", "H -0.292 -4.111 -0.687", "H -2.061 -3.189 0.695", "H -2.402 -3.483 -1.672", "H 4.308 -1.298 -0.925", "H 2.849 -3.140 -0.385", "H 3.370 -1.472 1.286", "H 1.438 2.968 2.028", "H 3.002 1.226 1.409", "H 3.651 3.547 1.254", "H 2.033 2.650 -0.303", "H -1.870 -0.764 -2.272", "H -0.726 3.341 -0.516", "H -3.123 1.128 -2.021", "H -3.178 -0.992 -3.067", "H -0.873 2.022 0.276", "H -2.713 2.237 -1.005"]}, "notes_on_the_results": {"doubts": ["The structures' own method gives a barrier 30 kJ/mol higher, so ωB97M-V's own saddle may lie elsewhere."]}, "run_times": ["search by a learned potential (OrbMol-v2) plus a model of solvation (32 atoms): 681 s on 32 vCPUs (AMD EPYC).", "convergence of saddles, with the descents to their ends, by B3LYP-D4 in C-PCM water, in PySCF, 6 runs (32 atoms): 817 to 2,642 s each on 16 vCPUs (AMD EPYC, Intel Xeon).", "relaxation of the lowest candidates by B3LYP-D4 in C-PCM water, in PySCF, 4 runs (32 atoms): 550 to 831 s each on 16 vCPUs (AMD EPYC, Intel Xeon).", "vibrations by B3LYP-D4 in C-PCM water, in PySCF, 7 runs (32 atoms): 811 to 1,665 s each on 32 vCPUs (AMD EPYC, Intel Xeon).", "def2-TZVPD single points in PySCF, in four functionals in SMD water, and in ωB97M-V also in C-PCM and a vacuum, 8 runs (32 atoms): 853 to 1,251 s each on 8 vCPUs (AMD EPYC, Intel Xeon).", "search by a learned potential (OrbMol-v2) plus a model of solvation, 3 runs (12 to 20 atoms): 192 to 333 s each on 16 vCPUs (AMD EPYC, Intel Xeon).", "relaxation of the lowest candidates by B3LYP-D4 in C-PCM water, in PySCF, 2 runs (17 to 20 atoms): 213 to 324 s each on 8 vCPUs (AMD EPYC).", "vibrations by B3LYP-D4 in C-PCM water, in PySCF, 2 runs (17 to 20 atoms): 227 to 345 s each on 16 vCPUs (AMD EPYC).", "relaxation of the lowest candidates by B3LYP-D4 in C-PCM water, in PySCF, 3 runs (2 to 12 atoms): 12 to 105 s each on 4 vCPUs (AMD EPYC).", "vibrations by B3LYP-D4 in C-PCM water, in PySCF, 3 runs (2 to 12 atoms): 7 to 189 s each on 4 vCPUs (AMD EPYC).", "search by a learned potential (OrbMol-v2) plus a model of solvation, 2 runs (2 to 5 atoms): 11 to 16 s each on 4 vCPUs (AMD EPYC).", "def2-TZVPD single points in PySCF, in four functionals in SMD water, and in ωB97M-V also in C-PCM and a vacuum, 5 runs (2 to 20 atoms): 11 to 338 s each on 4 vCPUs (AMD EPYC, Intel Xeon)."]}